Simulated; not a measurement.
{"material": "amorphous Al₀.₇Ta₀.₃O₁.₈ on 4H-SiC", "family": "amorphous insulators on GaN and silicon carbide", "design": {"channel": "4H-SiC", "host": "Al", "guest": "Ta", "share": 0.3, "nitrogen": 0}, "what": "one cell of amorphous Al₀.₇Ta₀.₃O₁.₈", "formula": "Al28Ta12O72", "method": "Quenched from the melt with the learned potential PET-MAD, which also gave the vibrations, and relaxed with its cell in r²SCAN (our DFT code). The gap with vibrations is from one snapshot, so its difference from the gap at rest is noisy. A gap is at Γ. It passes over one filled level for every 20 anions, and up to as many empty ones that are spread over fewer than ten atoms. The number of empty levels that are passed over is 2 in r²SCAN, 2 in HSE06, and in dielectric-dependent PBE0 2 at rest and 0 in the snapshot. So those four gaps may not all end on the same level. With no empty level passed over in each, and the same filled ones, the gaps would be 4.27, 5.47, 6.88 and 6.61 eV. Our DFT code is version 0.2.0, and VASP is version 6.6.1, in our patched build r10. PET-MAD gives forces in two ways, as the gradient of its energy and by a quicker direct prediction, which needn't agree with it. This cell was quenched with the gradient, and the glasses in the method's own check against measurements with the direct forces. The optical permittivity is from r²SCAN in VASP.", "check_against_measurements": {"summary": "Barriers for holes were compared with 18 photoemission values from three groups, mostly of simple oxides on GaN. A change of insulator within one group's values was 0.63 eV off, against 1.03 eV for predicting no change, but among the metal oxides alone it was hardly better than predicting no change. Barriers for electrons failed the same check (1.6 eV off, no better than no change), and oxynitrides, the interface's own dipole and the other properties are unchecked.", "properties": {"barrier for holes": {"bar": "missed, with an error in a change of 0.63 eV, where 0.5 was allowed and predicting no change gives 1.03", "least_change_taken_as_resolved": "0.65 eV"}}, "failed": {"barrier for electrons": "an error in a change of 1.63 eV, against a bar of 0.50 and 1.60 for predicting no change"}}, "known_limit": "Against 12 measured cases on GaN and SiC, ten of this method's conduction edges were within about 0.8 eV, as often high as low. MgO's was about 3 eV too low, and that of an oxide of Al and Ti 1.5 eV too high. So a change in the barrier for electrons between insulators was no better than predicting none.", "caveats": ["By our own rule, a cell is partly crystallised if its cations' strongest Bragg peak is over half a perfect crystal's. Glassy ones have 0.15 to 0.4 of it, and some lie between.", "The hybrid's gaps of these glasses can miss those of real films by about 2 eV either way. Silica's is 9.9 eV against a measured 8.9 (Afanas'ev and Stesmans, 2000), and MgO's barriers on GaN are 2.3 eV for holes and 0.1 for electrons, against a measured 1.2 and 2.8 (Supardan and colleagues, 2019)."], "quench_ps": 13.8, "partly_crystallised": false, "density_g_cm3": 4.902, "optical_permittivity_zz": 3.187, "gap_ev": {"r2scan": 4.478, "hse06": 5.632, "dielectric_dependent_pbe0": 7.032, "dielectric_dependent_pbe0_with_vibrations": 6.614}, "cations": {"Al": {"anions_around": 4.464, "median_bond_angstrom": 1.802}, "Ta": {"anions_around": 5.833, "median_bond_angstrom": 1.947}}, "largest_force_left_ev_angstrom": 0.046, "structure_from_learned_potential": {"lattice_angstrom": [[11.181, 0.0, 0.0], [0.0, 11.181, 0.0], [0.0, 0.0, 11.181]], "sites_fractional": [["Al", 0.4433, 0.9538, 0.7055], ["O", 0.8939, 0.0895, 0.1012], ["Ta", 0.649, 0.5525, 0.0254], ["O", 0.061, 0.9968, 0.3596], ["Ta", 0.6603, 0.4745, 0.4558], ["Al", 0.4316, 0.5123, 0.1875], ["Al", 0.4096, 0.499, 0.9319], ["O", 0.4871, 0.6021, 0.6808], ["O", 0.6699, 0.2783, 0.7067], ["O", 0.0434, 0.8993, 0.1379], ["O", 0.8457, 0.869, 0.0256], ["Al", 0.6801, 0.981, 0.7741], ["Ta", 0.1426, 0.9799, 0.6536], ["O", 0.7208, 0.6782, 0.7715], ["O", 0.8855, 0.2492, 0.6648], ["O", 0.1098, 0.3631, 0.5634], ["O", 0.4381, 0.9984, 0.5541], ["Ta", 0.7979, 0.3518, 0.8029], ["O", 0.403, 0.2567, 0.6579], ["Al", 0.7994, 0.2423, 0.3029], ["O", 0.3057, 0.2018, 0.8875], ["O", 0.1907, 0.7231, 0.1888], ["Al", 0.197, 0.6512, 0.0463], ["Al", 0.8343, 0.6075, 0.6905], ["O", 0.1374, 0.0214, 0.9417], ["O", 0.9069, 0.7073, 0.5781], ["O", 0.521, 0.0739, 0.7709], ["O", 0.9954, 0.7846, 0.3219], ["O", 0.1858, 0.0634, 0.1838], ["O", 0.1059, 0.6, 0.4409], ["Al", 0.1733, 0.2546, 0.4626], ["Ta", 0.4601, 0.2185, 0.8398], ["O", 0.2317, 0.9548, 0.5242], ["O", 0.8105, 0.8859, 0.7742], ["O", 0.0743, 0.2126, 0.0312], ["Al", 0.2521, 0.9191, 0.915], ["Al", 0.9629, 0.6769, 0.4297], ["O", 0.6769, 0.2252, 0.2059], ["Ta", 0.6029, 0.7531, 0.2816], ["O", 0.9336, 0.6564, 0.1259], ["O", 0.9058, 0.3158, 0.2093], ["O", 0.5184, 0.8351, 0.4005], ["Al", 0.2836, 0.1719, 0.2598], ["Al", 0.0617, 0.0503, 0.0799], ["O", 0.7561, 0.3376, 0.4215], ["O", 0.8957, 0.4758, 0.754], ["Al", 0.2111, 0.4003, 0.2249], ["Al", 0.4357, 0.1609, 0.5317], ["Al", 0.5672, 0.693, 0.7796], ["Ta", 0.4203, 0.4512, 0.6642], ["O", 0.3163, 0.1895, 0.4295], ["Al", 0.1439, 0.4723, 0.8268], ["O", 0.557, 0.6143, 0.1716], ["O", 0.7662, 0.4802, 0.1276], ["Ta", 0.9193, 0.5107, 0.1998], ["Al", 0.1479, 0.5182, 0.5691], ["Al", 0.372, 0.898, 0.4349], ["O", 0.0865, 0.4798, 0.176], ["Al", 0.767, 0.0072, 0.0375], ["O", 0.1136, 0.5797, 0.7088], ["O", 0.0955, 0.3256, 0.8103], ["O", 0.4432, 0.1338, 0.2203], ["O", 0.8408, 0.1334, 0.4192], ["O", 0.7174, 0.0558, 0.9024], ["O", 0.7238, 0.6911, 0.996], ["O", 0.8837, 0.5584, 0.3549], ["O", 0.5269, 0.2131, 0.9952], ["O", 0.5239, 0.4033, 0.2766], ["O", 0.514, 0.6199, 0.9134], ["O", 0.1548, 0.2814, 0.3119], ["O", 0.4853, 0.388, 0.8254], ["O", 0.3002, 0.4836, 0.8151], ["O", 0.9348, 0.7088, 0.8123], ["O", 0.6242, 0.9935, 0.117], ["Al", 0.2167, 0.648, 0.3296], ["O", 0.6312, 0.6216, 0.3852], ["O", 0.3234, 0.5548, 0.0594], ["Ta", 0.7288, 0.1909, 0.5686], ["Ta", 0.1565, 0.8974, 0.2721], ["O", 0.478, 0.8126, 0.1749], ["O", 0.2595, 0.783, 0.3936], ["O", 0.6963, 0.4518, 0.8935], ["O", 0.9725, 0.9557, 0.5884], ["O", 0.7569, 0.8069, 0.249], ["O", 0.1133, 0.1255, 0.7427], ["O", 0.8616, 0.2858, 0.9379], ["O", 0.3335, 0.9596, 0.2904], ["O", 0.3021, 0.5207, 0.29], ["O", 0.09, 0.8319, 0.7242], ["O", 0.1043, 0.5756, 0.938], ["Al", 0.9066, 0.807, 0.1709], ["Al", 0.0438, 0.256, 0.6687], ["O", 0.7194, 0.0426, 0.631], ["O", 0.5838, 0.1863, 0.4889], ["O", 0.2995, 0.4936, 0.5615], ["O", 0.553, 0.8522, 0.7562], ["Al", 0.0937, 0.6985, 0.8241], ["O", 0.5031, 0.431, 0.0557], ["Al", 0.8119, 0.7743, 0.8933], ["Al", 0.9686, 0.0558, 0.4655], ["Ta", 0.4626, 0.9728, 0.1411], ["Al", 0.9276, 0.8312, 0.6832], ["O", 0.745, 0.5251, 0.5833], ["O", 0.2018, 0.7698, 0.9309], ["O", 0.077, 0.1502, 0.5336], ["O", 0.3269, 0.3076, 0.1695], ["Al", 0.1476, 0.1844, 0.8913], ["O", 0.3787, 0.9584, 0.9997], ["O", 0.293, 0.9447, 0.7596], ["Ta", 0.5254, 0.2766, 0.16], ["Al", 0.926, 0.2414, 0.0706], ["O", 0.5271, 0.4183, 0.5327]]}, "structure_after_r2scan": {"lattice_angstrom": [[11.039, -0.111, 0.094], [-0.111, 11.442, -0.097], [0.094, -0.097, 10.942]], "sites_fractional": [["Al", 0.4479, 0.9546, 0.7028], ["O", 0.8998, 0.09, 0.1062], ["Ta", 0.6433, 0.5561, 0.026], ["O", 0.0506, 0.9908, 0.3601], ["Ta", 0.6793, 0.4793, 0.4606], ["Al", 0.4271, 0.5051, 0.1887], ["Al", 0.406, 0.4966, 0.9273], ["O", 0.4852, 0.6046, 0.6742], ["O", 0.6641, 0.2712, 0.7196], ["O", 0.0458, 0.8965, 0.1359], ["O", 0.8444, 0.8709, 0.0301], ["Al", 0.6852, 0.9843, 0.775], ["Ta", 0.1425, 0.9791, 0.659], ["O", 0.7188, 0.6779, 0.7771], ["O", 0.8835, 0.2555, 0.6672], ["O", 0.1096, 0.3638, 0.5629], ["O", 0.4367, 0.0, 0.5495], ["Ta", 0.8016, 0.3537, 0.8089], ["O", 0.4031, 0.2562, 0.6506], ["Al", 0.7984, 0.2408, 0.3048], ["O", 0.3169, 0.2019, 0.8838], ["O", 0.1919, 0.723, 0.1869], ["Al", 0.1993, 0.651, 0.0425], ["Al", 0.8421, 0.6072, 0.7059], ["O", 0.1411, 0.0199, 0.9379], ["O", 0.9057, 0.7061, 0.5817], ["O", 0.5273, 0.0721, 0.7693], ["O", 0.9958, 0.7794, 0.3235], ["O", 0.1876, 0.0609, 0.1882], ["O", 0.1016, 0.596, 0.4374], ["Al", 0.1682, 0.2563, 0.4572], ["Ta", 0.4728, 0.2243, 0.8267], ["O", 0.2266, 0.9625, 0.5202], ["O", 0.8078, 0.883, 0.7763], ["O", 0.0821, 0.2089, 0.0333], ["Al", 0.254, 0.9165, 0.9153], ["Al", 0.9603, 0.6733, 0.4314], ["O", 0.6751, 0.2264, 0.207], ["Ta", 0.6023, 0.7483, 0.288], ["O", 0.9278, 0.6551, 0.1296], ["O", 0.9038, 0.3177, 0.2107], ["O", 0.5105, 0.822, 0.4104], ["Al", 0.2791, 0.1814, 0.2499], ["Al", 0.065, 0.0482, 0.0811], ["O", 0.7596, 0.3346, 0.4277], ["O", 0.906, 0.4774, 0.7675], ["Al", 0.2045, 0.4025, 0.2172], ["Al", 0.4298, 0.1583, 0.5241], ["Al", 0.5639, 0.6954, 0.7771], ["Ta", 0.4216, 0.4544, 0.6568], ["O", 0.3109, 0.1897, 0.4217], ["Al", 0.1361, 0.4734, 0.8231], ["O", 0.5494, 0.6119, 0.1799], ["O", 0.7581, 0.48, 0.1296], ["Ta", 0.9126, 0.5103, 0.1979], ["Al", 0.149, 0.5155, 0.5629], ["Al", 0.3685, 0.8938, 0.4366], ["O", 0.0801, 0.4779, 0.1682], ["Al", 0.7706, 0.0086, 0.0421], ["O", 0.1143, 0.5816, 0.7038], ["O", 0.098, 0.3245, 0.8125], ["O", 0.4365, 0.1375, 0.209], ["O", 0.8372, 0.133, 0.4186], ["O", 0.7279, 0.0583, 0.9044], ["O", 0.7186, 0.6956, 0.0067], ["O", 0.8739, 0.5541, 0.3607], ["O", 0.5429, 0.2266, 0.9829], ["O", 0.519, 0.4003, 0.2738], ["O", 0.5107, 0.6195, 0.9124], ["O", 0.15, 0.2842, 0.305], ["O", 0.4849, 0.3945, 0.8171], ["O", 0.2958, 0.4825, 0.8087], ["O", 0.9332, 0.7095, 0.8176], ["O", 0.628, 0.0027, 0.1245], ["Al", 0.2144, 0.6494, 0.3274], ["O", 0.6378, 0.6211, 0.3944], ["O", 0.3179, 0.55, 0.0573], ["Ta", 0.7259, 0.192, 0.5708], ["Ta", 0.1537, 0.8956, 0.2751], ["O", 0.4941, 0.8146, 0.171], ["O", 0.2508, 0.783, 0.3989], ["O", 0.6978, 0.4567, 0.8935], ["O", 0.9715, 0.9571, 0.5939], ["O", 0.7572, 0.8081, 0.2584], ["O", 0.1166, 0.1283, 0.7397], ["O", 0.8633, 0.2906, 0.9454], ["O", 0.339, 0.9495, 0.288], ["O", 0.2949, 0.5207, 0.2891], ["O", 0.0893, 0.8307, 0.7241], ["O", 0.1012, 0.579, 0.9357], ["Al", 0.905, 0.8048, 0.1736], ["Al", 0.0445, 0.2555, 0.6689], ["O", 0.7267, 0.045, 0.6294], ["O", 0.5825, 0.1818, 0.4872], ["O", 0.3021, 0.4918, 0.5496], ["O", 0.5519, 0.8518, 0.7541], ["Al", 0.0947, 0.6983, 0.8219], ["O", 0.5003, 0.4339, 0.0517], ["Al", 0.8063, 0.7757, 0.8981], ["Al", 0.9619, 0.0552, 0.4694], ["Ta", 0.4644, 0.9708, 0.1442], ["Al", 0.9266, 0.8307, 0.6833], ["O", 0.7574, 0.5173, 0.599], ["O", 0.206, 0.7686, 0.9278], ["O", 0.0684, 0.1564, 0.529], ["O", 0.3238, 0.3129, 0.1607], ["Al", 0.1572, 0.1861, 0.8896], ["O", 0.3823, 0.9538, 0.9997], ["O", 0.2951, 0.9428, 0.7572], ["Ta", 0.5266, 0.2778, 0.1545], ["Al", 0.9323, 0.2395, 0.0734], ["O", 0.5412, 0.4176, 0.5328]]}, "run_times": ["r²SCAN and HSE06 on the channel's crystal in our DFT code (8 atoms): 8 s on 16 vCPUs (Intel Xeon).", "melt and quench of the insulator on the channel with PET-MAD, 10 runs (292 atoms): 1,014 to 2,897 s each on 16 vCPUs (AMD EPYC, Intel Xeon).", "r²SCAN relaxation of the stack in our DFT code, 10 runs (388 atoms): 188 to 402 s each on 16 vCPUs (AMD EPYC, Intel Xeon).", "melt, quench and vibrations of the glass with PET-MAD, on its energy's gradient, 6 runs (112 atoms): 3,404 to 3,529 s each on 4 vCPUs (AMD EPYC).", "r²SCAN relaxation of the glass in our DFT code, 6 runs (112 atoms): 133 to 341 s each on 16 vCPUs (AMD EPYC, Intel Xeon).", "levels of the glass in our DFT code, once with HSE06 and twice with dielectric-dependent PBE0, 6 runs (112 atoms): 190 to 817 s each on 16 vCPUs (AMD EPYC, Intel Xeon)."]}